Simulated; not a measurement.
{"formula": "Mg8PdPt2", "space_group": "Immm", "property": "plasma frequency and Fermi velocity", "method": {"name": "r²SCAN", "program": "The DFT code and BoltzTraP2 26.3.1", "known_error": "In our tests on 28 metals, its plasma frequencies missed the measured ones by 13% in the median and were mostly too high, most of all in the magnets Fe and FeSn, at 1.7 and 2.6 times the measured."}, "notes": ["BoltzTraP2 interpolated the bands from 1272 irreducible k-points. The sums over the Fermi surface are at 300 K, without spin–orbit coupling. The plasma frequency is Drude's, unscreened. All electrons are taken to have one mean free path λ, which isn't calculated. Correlations that make electrons heavier are left out."], "structure": {"cell": {"a": 4.383, "b": 7.3, "c": 12.519}, "sites": [["Mg", "4g", 0, 0.3096, 0], ["Mg", "4i", 0, 0, 0.1451], ["Mg", "8l", 0, 0.2188, 0.3414], ["Pd", "2b", 0, 0.5, 0.5], ["Pt", "4j", 0.5, 0, 0.3081]], "relaxed_in": "r²SCAN", "starting_structure": "a calculated one from the Alexandria database"}, "values": {"plasma_frequency_eV": 5.3, "rms_fermi_velocity_1e5_m_per_s": 7.94, "resistivity_times_mean_free_path_1e-16_ohm_m2": 14.6, "lowest_plasma_frequency_eV": 3.86, "highest_plasma_frequency_eV": 6.19, "resistivity_times_mean_free_path_along_best_axis_1e-16_ohm_m2": 11.4, "resistivity_times_mean_free_path_along_worst_axis_1e-16_ohm_m2": 24.9}, "ground_state": {"method": "r²SCAN", "program": "dft", "energy_above_hull_meV_per_atom": 34, "magnetic_order": "none"}, "notes_on_the_results": {"notes": ["The plasma frequency is 6.19 eV along a, 5.58 along b and 3.86 along c, with a root mean square of 5.30. On their own k-mesh, these sums have 0.31 states per eV and atom at the Fermi level.", "The resistivity times λ is 11.4 × 10⁻¹⁶ Ω m² along a, 12.9 along b and 24.9 along c, with a harmonic mean of 14.6."]}, "run_times": {"this_property": ["r²SCAN single point with band energies, 7 runs (11 atoms, 240 k-points): from 12 s (bands at 188 k-points) to 24 s (bands at 1,272 k-points) on 16 vCPUs (AMD EPYC), summing to 2.0 min.", "BoltzTraP2, band interpolation and Boltzmann transport, 4 runs (11 atoms, 6 bands): from 11 s (454 irreducible k-points) to 15 s (1,272 irreducible k-points) on 4 vCPUs (AMD EPYC), summing to 53 s.", "Together these used 36 vCPU-minutes."]}}